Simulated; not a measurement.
{"formula": "TiMnCo2Ir2Ga2", "space_group": "P-4m2", "property": "relaxed structure and formation energy", "method": {"name": "r²SCAN", "program": "dft", "known_error": "On magnetic metals in our tests, it missed measured formation enthalpies by 0.08 eV per atom and volumes by 2% on average. Its competing phases and elements may have used any of our builds. Put on one zero, their energies agreed within 0.13 meV per atom in nine of ten, but about one magnetic run in fifty ended in another state."}, "notes": ["A learned potential took the relaxation's first steps, and DFT finished it. No distortion of lower symmetry was looked for, except any that an order of spins or orbitals brings, so the crystal may be unstable against one.", "The values with spin–orbit coupling rest on a further run, with no atom moved and the spins started along c. All the others leave it out.", "The hull is built from a list of measured and predicted phases of these elements, in the same method. Most of those were relaxed by a learned potential and then loosely by DFT, which in a few left the potential's cell as it was.", "In our tests the cohesive energies of 22 transition metals missed by 0.4 eV per atom on average, and a compound carries its elements' errors in proportion.", "The states at the Fermi level are averaged over about 0.1 eV.", "A label such as Ga1 counts that element's sites, in the structure's order.", "Our list of phases has no other structure of this formula, so none was compared.", "r²SCAN puts the magnetic metals Cr, Fe and Co too low in energy beside many of their compounds, so one that has been made can seem unstable, most of all where that element is among its competing phases. In our tests, the formation energies of CoSb, Co₂P, Zr₂Co, HfCo₂, FeGe, FeSi and Cr₃Si lay about 0.1 to 0.2 eV per atom above measured ones, but those of Pt's alloys with Cr or Fe (CrPt₃, FePt, FePt₃ and Fe₃Pt) lay about as far below.", "r²SCAN can give a metal moments that are too large, or that the real one lacks, and can choose the wrong order."], "values": {"formation_energy_eV_per_atom": -0.585, "energy_above_hull_meV_per_atom": 0, "cohesive_energy_eV_per_atom": 5.25, "band_gap_eV": 0.0, "states_at_fermi_level_per_eV_per_atom": 0.21, "unenhanced_sommerfeld_coefficient_mJ_per_K2_per_mol_of_atoms": 0.51, "density_g_per_cm3": 11.74, "volume_Å3_per_atom": 13.17, "magnetic_order": "ferromagnetic", "kind_of_order_is_decided_in_this_method": true, "net_moment_μB_per_formula_unit": 5.18, "formation_energy_with_spin_orbit_eV_per_atom": -0.576, "band_gap_with_spin_orbit_eV": 0.0, "states_at_fermi_level_with_spin_orbit_per_eV_per_atom": 0.22, "dimensions_of_bonding": 3, "is_polar": false, "nearest_neighbours_Å": {"Co–Ga": 2.56, "Mn–Co": 2.56, "Ir–Ga": 2.57, "Mn–Ir": 2.57, "Ti–Ir": 2.58}, "neighbours": {"Ti": "4 Ir at 2.58 Å, 4 Co at 2.59 Å and 6 Ga (4 at 2.95 and 2 at 3.03 Å)", "Mn": "4 Co at 2.56 Å, 4 Ir at 2.57 Å and 6 Ga (4 at 2.95 and 2 at 3.03 Å)", "Co": "2 Mn at 2.56 Å, 4 Ga (2 at 2.56 and 2 at 2.59 Å), 2 Ti at 2.59 Å and 6 Ir (4 at 2.95, 1 at 3.00 and 1 at 3.06 Å)", "Ir": "2 Mn at 2.57 Å, 4 Ga (2 at 2.57 and 2 at 2.58 Å), 2 Ti at 2.58 Å and 6 Co (4 at 2.95, 1 at 3.00 and 1 at 3.06 Å)", "Ga1": "4 Ir at 2.58 Å, 4 Co at 2.59 Å, 4 Ti at 2.95 Å and 2 Mn at 3.03 Å", "Ga2": "4 Co at 2.56 Å, 4 Ir at 2.57 Å, 4 Mn at 2.95 Å and 2 Ti at 3.03 Å"}, "lowest_mixture_of_other_formulas": [{"formula": "Ir2TiGa", "space_group": "I4/mmm", "share_of_atoms": 0.417, "formation_energy_eV_per_atom": -0.874, "structure_is_from": "OQMD"}, {"formula": "TiMn4Co10Ga5", "space_group": "R-3m", "share_of_atoms": 0.417, "formation_energy_eV_per_atom": -0.281, "structure_is_by_analogy": true}, {"formula": "MnCoIrGa", "space_group": "F-43m", "share_of_atoms": 0.167, "formation_energy_eV_per_atom": -0.406, "structure_is_from": "OQMD"}], "energy_above_that_mixture_meV_per_atom": -36}, "structure": {"cell": {"a": 4.169, "c": 6.062}, "sites": [["Ti", "1a", 0, 0, 0], ["Mn", "1c", 0.5, 0.5, 0.5], ["Co", "2g", 0, 0.5, 0.2542], ["Ir", "2g", 0, 0.5, 0.7493], ["Ga", "1b", 0.5, 0.5, 0], ["Ga", "1d", 0, 0, 0.5]], "relaxed_in": "r²SCAN", "before_relaxation": {"source": "a calculated one from the Open Quantum Materials Database", "space_group": "P-4m2", "cell": {"a": 4.187, "c": 6.082}, "sites": [["Ti", "1a", 0, 0, 0], ["Mn", "1c", 0.5, 0.5, 0.5], ["Co", "2g", 0, 0.5, 0.254], ["Ir", "2g", 0, 0.5, 0.7489], ["Ga", "1b", 0.5, 0.5, 0], ["Ga", "1d", 0, 0, 0.5]]}}, "notes_on_the_results": {"notes": ["The formation energy is relative to ω-Ti (lower in r²SCAN than its usual form), antiferromagnetic δ-Mn (lower in r²SCAN than its usual form), ferromagnetic fcc Co (lower in r²SCAN than its usual form), fcc Ir and α-Ga.", "Its electrons could fill whole bands, but these overlap the next by at least 1.31 eV."]}, "run_times": {"relaxation_and_ground_state": ["The learned potential PET-OMat, first guess at the structure, which DFT may not use (8 atoms): 12 s on 4 vCPUs (AMD EPYC).", "r²SCAN single point, 2 runs (8 atoms, spin-polarised): 28 s (96 k-points) and 49 s (400 k-points, light settings) on 4 vCPUs (AMD EPYC).", "r²SCAN relaxation, 3 runs (spin-polarised, 6 steps): from 17 s (8 atoms, 392 k-points) to 81 s (16 atoms, 200 k-points) on 16 vCPUs (AMD EPYC), summing to 2.2 min.", "r²SCAN single point, 7 runs (spin-polarised): from 17 s (8 atoms, 400 k-points, light settings) to 49 s (16 atoms, 200 k-points, light settings) on 4 vCPUs (AMD EPYC), summing to 3.9 min.", "r²SCAN single point, 6 runs (16 atoms, spin-polarised): from 25 s (200 k-points, light settings) to 32 s (256 k-points, light settings) on 16 vCPUs (AMD EPYC), summing to 2.9 min.", "r²SCAN single point with band energies (8 atoms, 810 k-points, bands at 207 k-points, spin-polarised): 24 s on 16 vCPUs (AMD EPYC).", "r²SCAN single point with density of states (8 atoms, 245 k-points, 1,960-point k-mesh for the density of states, spin-polarised): 16 s on 16 vCPUs (AMD EPYC).", "r²SCAN+SOC single point with density of states (8 atoms, 245 k-points, 1,960-point k-mesh for the density of states): 38 s on 16 vCPUs (AMD EPYC).", "Together these used 2.1 vCPU-hours."]}}